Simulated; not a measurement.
{"formula": "Li5Co3O8", "space_group": "C2/m", "property": "relaxed structure and formation energy", "method": {"name": "r²SCAN+U (U = 2.3 eV on Co)", "program": "dft", "known_error": "On oxides and halides with a U in our tests, it missed measured formation enthalpies by 0.03 eV per atom and volumes by 1% on average. Its competing phases and elements may have used any of our builds. Put on one zero, their energies agreed within 0.13 meV per atom in nine of ten, but about one magnetic run in fifty ended in another state."}, "notes": ["A learned potential took the relaxation's first steps, and DFT finished it. No distortion of lower symmetry was looked for, except any that an order of spins or orbitals brings, so the crystal may be unstable against one.", "The hull is built from a list of measured and predicted phases of these elements, in the same method. Most of those were relaxed by a learned potential and then loosely by DFT, which in a few left the potential's cell as it was.", "The energies of the metals with a U, and of O₂, F₂ and Cl₂, each have a shift that is fitted to measured formation enthalpies.", "A label such as Li1 counts that element's sites, in the structure's order.", "The formation energy is relative to bcc Li, Co's fitted energy and O₂'s fitted energy.", "The relaxed crystal is itself among the listed phases, one from the Materials Project.", "Its gap is called direct or indirect in the zone of the magnetic cell, which is twice as large as the crystal's primitive cell and folds its bands.", "In our tests on oxides, the gap in r²SCAN with a U missed measured ones by 0.5 eV on average, and was about as often too wide as too narrow.", "r²SCAN+U can choose the wrong magnetic order, or give one to a crystal that really has none."], "caution": "Some of these results are doubtful; see the notes after them.", "structure": {"cell": {"a": 9.691, "b": 5.614, "c": 4.902, "beta": 108.69}, "sites": [["Li", "2a", 0, 0, 0], ["Li", "4h", 0, 0.2414, 0.5], ["Li", "4i", 0.2475, 0, 0.4991], ["Co", "2b", 0, 0.5, 0], ["Co", "4e", 0.25, 0.25, 0], ["O", "4i", 0.1393, 0, 0.7798], ["O", "4i", 0.3691, 0, 0.2208], ["O", "8j", 0.1273, 0.2614, 0.2217]], "relaxed_in": "r²SCAN+U (U = 2.3 eV on Co)", "before_relaxation": {"source": "a calculated one from the Alexandria database", "space_group": "C2/m", "cell": {"a": 9.832, "b": 5.666, "c": 4.991, "beta": 109.66}, "sites": [["Li", "2a", 0, 0, 0], ["Li", "4h", 0, 0.2393, 0.5], ["Li", "4i", 0.2482, 0, 0.4996], ["Co", "2b", 0, 0.5, 0], ["Co", "4e", 0.25, 0.25, 0], ["O", "4i", 0.1397, 0, 0.7787], ["O", "4i", 0.3711, 0, 0.2191], ["O", "8j", 0.1237, 0.2657, 0.2201]]}}, "values": {"formation_energy_eV_per_atom": -1.675, "energy_above_hull_meV_per_atom": 11, "band_gap_eV": 1.14, "gap_is_direct": false, "least_direct_gap_eV": 1.18, "density_g_per_cm3": 4.46, "volume_Å3_per_atom": 7.89, "magnetic_order": "antiferromagnetic", "kind_of_order_is_decided_in_this_method": true, "net_moment_μB_per_formula_unit": 0.0, "dimensions_of_bonding": 3, "is_polar": false, "nearest_neighbours_Å": {"Co–O": 1.85, "Li–O": 1.98}, "neighbours": {"Li1": "6 O (2 at 1.98 and 4 at 2.00 Å) [LiO₆ octahedron, angles 83 to 97°]", "Li2": "6 O (2 at 2.09 and 4 at 2.12 Å) [LiO₆ octahedron, angles 84 to 99°]", "Li3": "6 O at 1.98 to 2.08 Å [LiO₆ octahedron, angles 82 to 98°]", "Co1": "6 O at 1.91 Å [CoO₆ octahedron, angles 84 to 96°]", "Co2": "6 O (2 at 1.85, 2 at 1.88 and 2 at 1.92 Å) [CoO₆ octahedron, angles 85 to 95°]", "O1 and O3": "2 Co at 1.85 to 1.91 Å and 4 Li at 1.98 to 2.12 Å", "O2": "3 Co (1 at 1.91 and 2 at 1.92 Å) and 3 Li (1 at 2.07 and 2 at 2.12 Å)"}, "shortest_distances_of_other_pairs_Å": {"Li–Li": 2.71, "Li–Co": 2.8, "Co–Co": 2.8}, "lowest_mixture_of_other_formulas": [{"formula": "Li2CoO3", "space_group": "C2/m", "share_of_atoms": 0.75, "formation_energy_eV_per_atom": -1.682, "structure_is_from": "the Materials Project"}, {"formula": "LiCoO2", "space_group": "R-3m", "share_of_atoms": 0.25, "formation_energy_eV_per_atom": -1.699, "structure_is_from": "the Materials Project"}], "energy_above_that_mixture_meV_per_atom": 11}, "notes_on_the_results": {"notes": ["Through its 6 O, Li1 shares edges with 6 Li and 6 Co, and corners with 6 Li (Li–O–Li 170 to 171°). Through its 6 O, Li2 shares edges with 8 Li and 4 Co, and corners with 6 Co. Through its 6 O, Li3 shares edges with 7 Li and 5 Co, and corners with 3 Li (Li–O–Li 170 to 171°) and 3 Co. Through its 6 O, each Co shares edges with 8 Li and 4 Co, and corners with 6 Li.", "Another structure of this formula, one from the Materials Project in space group P2/m, lies 4 meV per atom below the crystal, which counts as a tie, and has nearly the same volume.", "Occupations of the d shells' natural orbitals, out of 1 for each spin, with U = 2.3 eV on Co: Co1, 0.99 × 2, 0.98, 0.36, 0.32 in both spins; Co2, majority 1.00 × 2, 0.99, 0.54, 0.47 and minority 1.00, 0.99, 0.51, 0.33, 0.27.", "The electrons with a U may settle in several states, and this is the lowest that a search found in this cell."]}, "run_times": {"relaxation_and_ground_state": ["The learned potential PET-OMat, first guess at the structure, which DFT may not use (16 atoms): 12 s on 4 vCPUs (AMD EPYC).", "r²SCAN+U single point, 18 runs: from 10 s (16 atoms, 105 k-points, light settings) to 51 s (16 atoms, 64 k-points, spin-polarised) on 4 vCPUs (Intel Xeon), summing to 8.7 min.", "r²SCAN+U single point, 18 runs (spin-polarised): from 13 s (16 atoms, 105 k-points, light settings) to 43 s (32 atoms, 168 k-points) on 16 vCPUs (Intel Xeon), summing to 6.3 min.", "r²SCAN+U search for the lowest filling of the orbitals, 3 runs (spin-polarised, light settings): from 33 s (32 atoms, 12 k-points) to 21 min (16 atoms, 3×3×3 k-mesh) on 4 vCPUs (Intel Xeon), summing to 25 min.", "r²SCAN+U relaxation (16 atoms, 144 k-points, spin-polarised, 7 steps): 25 s on 16 vCPUs (Intel Xeon).", "r²SCAN+U single point (16 atoms, 64 k-points, spin-polarised): 42 s on 4 vCPUs (Intel Xeon).", "r²SCAN+U single point with band energies, 3 runs (32 atoms, 168 k-points, spin-polarised): from 54 s (bands at 90 k-points) to 72 s (bands at 10 k-points) on 16 vCPUs (Intel Xeon), summing to 3.0 min.", "Together these used 4.9 vCPU-hours."]}}